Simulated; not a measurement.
{"formula": "OsSb2", "space_group": "Pnnm", "property": "the gap in a hybrid made for molecules, with unscreened exchange at long range", "method": {"name": "a long-range corrected hybrid, starting from the crystal as relaxed in r²SCAN", "program": "dft", "settings": {"hybrid": "LC-wPBE"}, "run_in": "LC-ωPBE", "as_run": ["The DFT code calculated the crystal as relaxed in r²SCAN, with no atom moved, in LC-ωPBE, which has no exact exchange at short range and 100% at long range, on PBE."], "in_general": "CAM-B3LYP (Yanai et al., 2004) and LC-ωPBE (Vydrov and Scuseria, 2006) lack a crystal's screening. Spin–orbit coupling and zero-point motion are left out. Allowing for those, in our tests CAM-B3LYP's gaps were 1 to 3 eV too wide in semiconductors and main-group oxides, and LC-ωPBE's 4 to 5, reaching 5 and 7 with partly filled d shells. CAM-B3LYP was within about 1 eV in alkali halides and alkaline-earth fluorides. The DFT code gives the levels and the moments. Our own scripts find the band edges, taking levels between the k-mesh's points from a like hybrid of shorter range."}, "notes": ["The DFT code calculated the crystal as relaxed in r²SCAN, with no atom moved, in LC-ωPBE, which has no exact exchange at short range and 100% at long range, on PBE."], "structure": {"cell": {"a": 5.967, "b": 6.723, "c": 3.243}, "sites": [["Os", "2a", 0, 0, 0], ["Sb", "4g", 0.1819, 0.3589, 0]], "relaxed_in": "r²SCAN", "starting_structure": "a measured one from the Crystallography Open Database"}, "values": {"band_gap_by_LC-ωPBE_in_eV": 4.92}, "notes_on_the_results": {"notes": ["Band gap (LC-ωPBE): 4.92 eV, indirect, from the zone-boundary point k = (0.5, 0.5, 0.5) to a point near k = (0, 0, 0.25). The least direct gap is 5.65 eV, at a point near k = (0, 0.32, 0.19). r²SCAN's own gap is 0.50 eV, and its least direct gap is 0.95 eV. Here k is in the reciprocal axes of the conventional cell."]}, "run_times": {"this_calculation": ["LC-ωPBE single point (6 atoms, 108 k-points): 21 s on 16 vCPUs (AMD EPYC).", "The DFT code, double-range-separated hybrid single point with band energies (6 atoms, 108 k-points, bands at 10 k-points): 50 s on 16 vCPUs (AMD EPYC).", "Together these used 19 vCPU-minutes."]}}